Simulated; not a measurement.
{"material": "amorphous Si₉₁C₉ at 2.411 g/cm³", "family": "covalent amorphous films", "design": {"base": "Si", "second": "C", "second_percent": 9, "third": null, "third_percent": 0, "fourth": null, "fourth_percent": 0, "packing": 102}, "nominal_atomic_percent": {"C": 9.0, "Si": 91.0}, "method": "One cell of this glass, which learned potentials quenched from the melt and DFT then relaxed. One cell's values scatter about the glass's. Springs hindered gas molecules from forming while it was hot, and where there is Si they also hinder any O from bonding to C or H. The density is an input. So fast a quench leaves far more dangling bonds than a real film has, and the composition may really crystallise or unmix. VASP then calculated the cells in r²SCAN+rVV10 at one k-point, without spin. A cell counts as relaxed if no force is over 0.15 eV/Å. A learned potential proposes how the ions follow a strain or a field, and directions in which it slides are pinned. That can leave one cell's modulus a fifth too high. The moduli are Voigt's averages, an upper bound. Neighbours are counted within 0.4 Å of the sum of their covalent radii but not across four-membered rings, and their means are over the atoms other than hydrogen. The mean bond length averages each kind of bond's median, and leaves out bonds to hydrogen. The formation energy is from the elements' crystals and molecules, whose runs had their own cutoff and k-meshes, with no correction. The electrons' responses are plain r²SCAN's. The spectrum is of independent electrons on a finer mesh, with the empty bands raised by HSE06's shift. The index is at 633 nm, from ε∞ in a finite field, with that spectrum's dispersion. A defect's absorption can pull a cell's index below √ε∞.", "check_against_measurements": {"summary": "Against measurements on deposited films, at their measured densities, this method's mean error, and its root-mean-square error in a change, were: Young's modulus 15% high and 31% (9 cases, and 4 with no value); index 31% high and 76% (10 cases, and 7 with no value); dielectric constant κ 4% low and 23% (13 cases, and 1 with no value). Over amorphous materials of all sorts, they were 1% high and 2% for 50 bond lengths, and 1% high and 13% for 53 coordination numbers. The index did no better than predicting no change. No formation energy or thermal conductivity was compared.", "properties": {"Young's modulus": {"bar": "missed, with an error in a change of 31%, against a bar of 22% and 143% for predicting no change", "least_change_taken_as_resolved": "37%"}, "dielectric constant κ": {"bar": "missed, with an error in a change of 23%, against a bar of 15% and 40% for predicting no change", "least_change_taken_as_resolved": "27%"}, "mean bond length": {"bar": "missed, with an error in a change of 2.7% among films, against a bar of 2% and 22% for predicting no change", "least_change_taken_as_resolved": "4%"}, "mean coordination number": {"bar": "missed, with an error in a change of 13% (15% among films), against a bar of 10% and 69% for predicting no change", "least_change_taken_as_resolved": "17%"}}, "failed": {"refractive index": "an error in a change of 76%, against a bar of 3.5% and 18% for predicting no change"}}, "atoms_in_the_cell": {"C": 9, "Si": 91}, "density_g_per_cm3": 2.411, "youngs_modulus_gpa": 127.101, "mean_coordination": 4.0, "mean_bond_length_angstrom": 2.281, "formation_energy_ev_per_atom": 0.284, "pressure_gpa": -0.054, "bulk_modulus_gpa": 85.811, "shear_modulus_gpa": 50.713, "failures": [], "structure_from_the_learned_potential": {"cubic_cell_side_angstrom": 12.242, "positions_angstrom": {"C": [[6.528, 8.701, 5.635], [6.503, 2.232, 11.844], [3.858, 10.187, 5.086], [4.581, 7.522, 3.621], [6.022, 10.355, 3.151], [6.31, 11.813, 5.896], [8.453, 11.647, 3.339], [10.005, 9.419, 7.519], [6.902, 10.154, 8.486]], "Si": [[8.042, 6.995, 8.508], [3.764, 5.511, 6.644], [2.378, 0.764, 0.282], [1.45, 5.794, 6.311], [4.127, 10.011, 10.926], [2.37, 5.752, 1.223], [6.0, 5.031, 1.351], [11.063, 9.494, 2.983], [6.822, 1.022, 7.006], [5.52, 6.0, 3.46], [9.432, 4.988, 8.587], [8.299, 3.861, 5.036], [4.546, 4.287, 4.773], [10.076, 11.293, 4.167], [11.471, 0.921, 4.234], [0.02, 5.434, 1.263], [4.407, 11.799, 5.991], [6.258, 2.673, 5.195], [9.562, 9.964, 11.045], [7.601, 10.555, 12.196], [10.703, 12.028, 11.135], [4.161, 0.243, 8.275], [10.72, 0.197, 8.825], [2.914, 10.803, 3.538], [10.576, 2.141, 2.399], [3.287, 3.602, 0.727], [8.212, 8.075, 4.879], [2.264, 7.292, 9.436], [2.773, 3.976, 8.082], [6.077, 1.557, 3.044], [6.295, 11.935, 9.031], [0.52, 8.897, 9.672], [8.93, 1.618, 7.946], [1.933, 2.253, 1.996], [6.414, 0.367, 11.355], [1.505, 7.626, 4.946], [5.45, 9.041, 9.16], [2.704, 9.183, 6.173], [11.531, 10.244, 8.1], [10.867, 6.426, 11.891], [8.272, 4.737, 1.209], [11.498, 7.787, 4.521], [4.042, 2.414, 9.258], [5.314, 5.433, 11.289], [3.914, 7.846, 7.73], [1.4, 2.311, 7.147], [6.793, 8.302, 12.215], [7.312, 5.917, 4.946], [11.456, 8.607, 11.573], [4.335, 8.472, 0.362], [4.441, 11.876, 0.082], [8.341, 0.975, 2.348], [11.388, 5.049, 9.958], [1.941, 11.953, 8.668], [8.289, 2.937, 11.863], [7.693, 10.25, 2.259], [9.252, 10.165, 6.027], [0.605, 11.565, 12.08], [8.735, 6.968, 0.743], [8.157, 3.261, 9.534], [2.624, 3.083, 4.075], [0.688, 4.324, 4.685], [3.308, 6.679, 11.518], [12.227, 3.085, 0.972], [9.543, 1.155, 0.41], [7.0, 10.228, 6.595], [2.742, 1.24, 5.502], [0.315, 9.657, 1.145], [2.531, 9.152, 1.85], [9.558, 4.156, 3.092], [6.356, 7.135, 6.709], [2.502, 2.592, 11.021], [0.191, 3.04, 10.818], [6.46, 7.178, 10.222], [10.018, 7.791, 6.468], [9.027, 8.389, 2.62], [11.764, 2.701, 5.798], [1.207, 11.974, 4.664], [0.404, 1.435, 9.069], [1.073, 5.509, 8.626], [11.405, 5.633, 3.427], [5.224, 9.074, 4.318], [5.464, 2.785, 1.101], [4.811, 11.591, 2.392], [1.91, 10.519, 10.458], [2.872, 7.232, 3.072], [8.657, 9.289, 8.882], [5.92, 3.299, 10.344], [6.781, 11.757, 4.129], [1.1, 10.8, 6.763], [9.799, 3.475, 6.783]]}}, "structure_relaxed_by_dft": {"cubic_cell_side_angstrom": 12.242, "positions_angstrom": {"C": [[6.458, 8.636, 5.661], [6.508, 2.248, 11.854], [3.858, 10.207, 5.059], [4.577, 7.513, 3.555], [6.016, 10.37, 3.152], [6.331, 11.802, 5.888], [8.494, 11.654, 3.345], [9.986, 9.384, 7.529], [6.925, 10.184, 8.508]], "Si": [[7.898, 6.963, 8.481], [3.969, 5.358, 6.49], [2.356, 0.771, 0.246], [1.63, 5.808, 6.314], [4.129, 10.03, 11.039], [2.331, 5.759, 1.238], [6.055, 5.032, 1.306], [11.044, 9.494, 3.008], [6.827, 1.026, 6.986], [5.515, 5.976, 3.412], [9.417, 5.033, 8.567], [8.292, 3.842, 5.046], [4.54, 4.161, 4.557], [10.105, 11.293, 4.219], [11.478, 0.957, 4.296], [12.229, 5.426, 1.269], [4.428, 11.816, 5.974], [6.27, 2.618, 5.1], [9.544, 9.946, 11.032], [7.604, 10.572, 12.228], [10.719, 11.993, 11.062], [4.158, 0.207, 8.281], [10.744, 0.19, 8.771], [2.895, 10.821, 3.516], [10.515, 2.16, 2.487], [3.196, 3.57, 0.831], [8.132, 7.957, 4.92], [2.308, 7.312, 9.441], [2.909, 3.958, 8.058], [6.109, 1.513, 2.936], [6.306, 11.966, 9.039], [0.515, 8.887, 9.655], [8.944, 1.606, 7.937], [1.786, 2.143, 2.001], [6.403, 0.374, 11.372], [1.539, 7.644, 4.988], [5.454, 9.184, 9.279], [2.711, 9.243, 6.183], [11.526, 10.222, 8.07], [10.873, 6.437, 11.87], [8.336, 4.74, 1.222], [11.547, 7.828, 4.549], [4.054, 2.382, 9.292], [5.318, 5.44, 11.274], [3.942, 8.148, 7.864], [1.493, 2.339, 7.134], [6.802, 8.309, 0.006], [7.214, 5.85, 5.007], [11.45, 8.618, 11.566], [4.347, 8.438, 0.448], [4.431, 11.909, 0.114], [8.409, 0.947, 2.293], [11.417, 5.068, 9.915], [1.944, 11.934, 8.688], [8.32, 2.942, 11.878], [7.689, 10.251, 2.269], [9.238, 10.156, 6.043], [0.601, 11.549, 12.064], [8.756, 6.978, 0.756], [8.206, 3.264, 9.539], [2.564, 3.03, 3.995], [0.731, 4.376, 4.694], [3.309, 6.664, 11.551], [12.127, 3.069, 0.95], [9.626, 1.144, 0.365], [6.968, 10.182, 6.6], [2.787, 1.248, 5.488], [0.265, 9.663, 1.153], [2.475, 9.141, 1.867], [9.572, 4.22, 3.148], [6.004, 7.057, 6.73], [2.496, 2.64, 11.047], [0.159, 3.026, 10.782], [6.402, 7.236, 10.252], [10.017, 7.807, 6.408], [8.992, 8.379, 2.677], [11.816, 2.752, 5.84], [1.213, 12.003, 4.665], [0.425, 1.453, 9.014], [1.187, 5.491, 8.607], [11.44, 5.676, 3.455], [5.211, 9.07, 4.291], [5.425, 2.81, 1.094], [4.815, 11.651, 2.413], [1.919, 10.484, 10.47], [2.836, 7.233, 3.078], [8.627, 9.239, 8.889], [5.948, 3.302, 10.322], [6.813, 11.76, 4.123], [1.081, 10.825, 6.748], [9.808, 3.489, 6.791]]}}, "run_times": ["melt and quenches on learned NEPs in LAMMPS, and an anneal on PET-MAD-S 1.6, 6 runs (100 atoms): 4,130 to 4,977 s each on 4 vCPUs (AMD EPYC).", "r²SCAN+rVV10 relaxation in VASP, 6 runs (100 atoms): 490 to 2,488 s each on 16 vCPUs (AMD EPYC, Intel Xeon).", "r²SCAN response to a field in VASP, with no result: 65 s on 16 vCPUs (AMD EPYC).", "r²SCAN+rVV10 elastic constants in VASP, 5 runs (100 atoms): 734 to 2,072 s each on 16 vCPUs (AMD EPYC).", "HSE06 levels in VASP, 4 runs (100 atoms): 106 to 134 s each on 16 vCPUs (AMD EPYC).", "r²SCAN optical spectrum in VASP, 4 runs (100 atoms): 383 to 642 s each on 16 vCPUs (AMD EPYC, Intel Xeon).", "r²SCAN response to a field in VASP, 3 runs (100 atoms): 1,347 to 3,121 s each on 16 vCPUs (AMD EPYC).", "r²SCAN+rVV10 force constants in VASP, with no result: 447 s on 16 vCPUs (AMD EPYC).", "r²SCAN+rVV10 elastic constants in VASP, with no result: 249 s on 16 vCPUs (Intel Xeon).", "r²SCAN+rVV10 force constants in VASP, 2 runs (100 atoms): 549 to 670 s each on 16 vCPUs (AMD EPYC, Intel Xeon)."]}